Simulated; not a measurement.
{"formula": "VNiGa", "space_group": "P-62m", "property": "orbital make-up of the electronic states", "method": {"name": "r²SCAN, with Löwdin's projections of the states", "program": "our DFT code", "known_error": "In our tests on 61 crystals, our DFT code and VASP agreed within 0.05 eV on a centre and 1 point on a share nine times in ten, but another choice of orbitals often changes a share by 10 to 60% of itself, and typically moves a centre by 0.1 eV, or by 0.3 for an early metal's d and 0.7 for a metal's p."}, "notes": ["Our DFT code projects the states on free atoms' orbitals, made orthogonal by Löwdin's method, and our own script averages over energy, so counts and shares are approximate.", "A shell's centre is the mean energy of the middle 80% of its filled states, over all its element's atoms, and its marks are the means around their 10% and 90% points. Its count includes its share of the bonds, so a formally empty shell has one too.", "Energies are from the Fermi level, and states are counted down to −12 eV, or −17 for V 3d, Ga 4s and Ga 4p. A shell may have gaps between its marks, so its centre is a mean and needn't be a level. Weight in a distant band can pull a mark far out, and the centre too.", "Densities of states are of both spins, and are converged to about 5%, except beside narrow peaks and in dips. Those at the Fermi level are averaged over about 0.1 eV, so beside a steep edge they take in its tail.", "The rest of the states lies in shells that aren't named, such as most elements' outer s, or in no orbital, as between the atoms. Most metals' empty p shells aren't projected on, so their neighbours' counts and shares take in part of that weight.", "The remaining notes are on the crystal's structure and ground state.", "r²SCAN can give a metal moments that are too large, or that the real one lacks, and can choose the wrong order."], "caution": "The crystal's structure or ground state is in some doubt; see the notes after the results.", "values": {"filled_shells": {"V 3d": {"electrons_per_atom": 3.9, "centre_eV": -1.95, "lower_mark_eV": -4.5, "upper_mark_eV": -0.3}, "Ni 3d": {"electrons_per_atom": 8.8, "centre_eV": -2.42, "lower_mark_eV": -3.7, "upper_mark_eV": -1.1}, "Ga 4s": {"electrons_per_atom": 1.2, "centre_eV": -7.57, "lower_mark_eV": -9.9, "upper_mark_eV": -3.4}, "Ga 4p": {"electrons_per_atom": 2.6, "centre_eV": -3.82, "lower_mark_eV": -7.6, "upper_mark_eV": -1.1}}, "states_at_the_fermi_level_per_eV_per_atom": 0.95, "mean_states_per_eV_per_atom_in_ranges_from_the_fermi_level": {"−1.5 to 0 eV": 0.83, "−0.3 to 0 eV": 0.84, "0 to 0.3 eV": 0.96, "0 to 1.5 eV": 0.84}, "shares_at_the_fermi_level_percent": {"V 3d": 58, "Ni 3d": 29, "Ga 4p": 7, "Ga 4s": 2, "the rest": 4}, "states_at_the_fermi_level_per_eV_per_atom_of_its_element": {"V 3d": 1.66, "Ni 3d": 0.83, "Ga 4s": 0.043, "Ga 4p": 0.2}}, "structure": {"cell": {"a": 6.964, "c": 2.734}, "sites": [["V", "3f", 0.3732, 0, 0], ["Ni", "1a", 0, 0, 0], ["Ni", "2d", "1/3", "2/3", 0.5], ["Ga", "3g", 0.709, 0, 0.5]], "relaxed_in": "r²SCAN", "starting_structure": "a calculated one from the Alexandria database"}, "ground_state": {"method": "r²SCAN", "program": "our DFT code", "energy_above_hull_meV_per_atom": 61, "magnetic_order": "antiferromagnetic"}, "notes_on_the_results": {"notes": ["Within 1.5 eV of the Fermi level the density of states, per eV and atom and averaged over about 0.1 eV, is highest (1.31) at −1.35 eV. Within 1.5 eV of the Fermi level it is lowest (0.42) at +0.85 eV.", "The remaining notes are on the crystal's structure and ground state.", "The crystal lies 61 meV per atom above another structure of this formula, one from Alexandria in space group P6_3/mmc.", "A non-collinear magnetic order, of which none was calculated, is likely to be lower.", "In its magnetic order, a distortion shifts atoms by up to 0.02 Å, which is averaged out in the structure that is given."]}, "run_times": {"this_property": ["Our DFT code, r²SCAN single point with density of states (18 atoms, 252 k-points, 1,452-point k-mesh for the density of states, spin-polarised): 7.0 min on 16 vCPUs (Intel Xeon)."]}}